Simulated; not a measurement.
{"formula": "LuCo3B2", "space_group": "P6/mmm", "property": "sound speeds, the Debye temperature, and rough estimates of the thermal conductivity", "method": {"name": "Christoffel's equation for sound, starting from the crystal as relaxed in r²SCAN+D3", "program": "dft", "run_in": "r²SCAN+D3", "by_quantity": ["Debye temperature, longitudinal speed of sound, transverse speed of sound: r²SCAN+D3, from the elastic constants"], "in_general": "The elastic constants, from strained cells in the ground state's own method, give the speeds and the Debye temperature. Cahill's model gives the conductivity of a glass, and Slack's formula a rough one for the crystal, with no scattering calculated and the anharmonicity guessed from Poisson's ratio. In our test on 51 measured crystals, with r²SCAN's elastic constants, Slack's was typically off by a factor of 2.6, either way. The ground state's own program gives the stresses. Our own scripts fit the elastic constants to them, and apply the published formulas."}, "values": {"longitudinal_sound_speed_of_a_polycrystal_in_km/s": 6.52, "shear_sound_speed_of_a_polycrystal_in_km/s": 3.87, "Debye_mean_of_the_sound_speeds_in_km/s": 4.28, "highest_sound_speed_in_any_direction_in_km/s": 6.64, "lowest_sound_speed_in_any_direction_in_km/s": 3.51, "acoustic_impedance_of_a_polycrystal_in_MRayl": 65.2, "Debye_temperature_from_the_elastic_constants_in_K": 585, "least_lattice_thermal_conductivity_at_300_K_by_Cahill's_model_in_W/(m_K)": 1.35, "lattice_thermal_conductivity_at_300_K_by_Slack's_formula_in_W/(m_K)": null}, "structure": {"cell": {"a": 4.949, "c": 2.922}, "sites": [["Lu", "1a", 0, 0, 0], ["Co", "3g", 0.5, 0, 0.5], ["B", "2c", "1/3", "2/3", 0]], "relaxed_in": "r²SCAN+D3", "starting_structure": "a measured one from the Crystallography Open Database"}, "notes_on_the_results": {"notes": ["Sound, from the elastic constants by the DFT code's r²SCAN+D3: in a polycrystal 6.52 km/s lengthwise and 3.87 in shear, from a bulk modulus of 226 GPa, a shear modulus of 150 GPa and a density of 10.00 g/cm³. Its acoustic impedance is 65.2 MRayl.", "The three waves' speeds in km/s are 6.53, 4.01 and 4.01 along a; 6.08, 4.01 and 4.01 along c. Over all directions they range from 3.51 to 6.64.", "Debye temperature: 585 K, from a mean speed of 4.28 km/s, which is over the single crystal's directions and weights the slowest waves most.", "Cahill's model gives 1.35 W/(m K) at 300 K for the conductivity that its lattice would have as a glass, which is roughly the least that it could have.", "In r²SCAN+D3 it is a metal, whose electrons carry and scatter heat, so Slack's estimate is left out."]}, "run_times": {"this_calculation": ["r²SCAN+D3 relaxation in a fixed cell for the elastic constants, 7 runs (12 atoms, 2,576 k-points, spin-polarised): from 4.5 min (3 steps) to 24 min (4 steps) on 16 vCPUs, summing to 99 min."]}}